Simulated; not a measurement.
{"formula": "CuTe", "space_group": "Pmmn", "property": "the elastic constants, and the bulk, shear and Young's moduli, in a hybrid", "method": {"name": "small strains in a hybrid, starting from the crystal as relaxed in HSEsol", "program": "dft", "run_in": "HSEsol", "as_run": ["The DFT code strained the relaxed crystal in HSEsol. Its stresses are corrected for a coarse k-mesh by runs of r²SCAN. r²SCAN has next to no gap there, so a second coarse mesh checks that correction."], "by_quantity": ["bulk modulus: HSEsol, Hill's mean"], "in_general": "The crystal is strained slightly along each independent direction, in the hybrid that relaxed it and its own magnetic order. Each cell's atoms are relaxed on a coarse k-mesh, and r²SCAN's change of stress on a fine one corrects for that, except in a magnetic or correlated insulator, or where a strain nearly closes r²SCAN's gap. The moduli are Hill's means at 0 K. The DFT code relaxes the crystal and each strained cell's atoms, and gives the stresses. Our own scripts combine them and fit the constants.", "caveats": ["Those differ slightly, which adds to the error of any difference between the runs, and can by itself fail a check."]}, "caution": "Some of these results are doubtful; see the notes after them.", "structure": {"origin_choice": 2, "cell": {"a": 3.057, "b": 4.076, "c": 7.124}, "sites": [["Cu", "2a", 0.25, 0.25, 0.0462], ["Te", "2b", 0.25, 0.75, 0.2712]], "relaxed_in": "HSEsol", "starting_structure": "a measured one from the Crystallography Open Database"}, "values": {"bulk_modulus_in_GPa": 29, "shear_modulus_in_GPa": 19, "Young's_modulus_in_GPa": 47}, "notes_on_the_results": {"notes": ["The DFT code strained the relaxed crystal in HSEsol. Its stresses are corrected for a coarse k-mesh by runs of r²SCAN. r²SCAN has next to no gap there, so a second coarse mesh checks that correction.", "Elastic constants in GPa (atoms relaxed under strains of about 2%, x along a and y in the plane of a and b): C₁₁ = 122, C₁₂ = 22.0, C₁₃ = 5.0, C₂₂ = 97.0, C₂₃ = 13.0, C₃₃ = 25.2, C₄₄ = 14.7, C₅₅ = 8.8, C₆₆ = 21.0.", "A polycrystal, by Hill's mean: bulk modulus 28.8 GPa, shear modulus 19.0 GPa, Young's modulus 46.7 GPa, Poisson's ratio 0.23. The crystal is so anisotropic that the mean is only a rough guide, since Reuss's and Voigt's bounds put the bulk modulus between 21.5 and 36.1 GPa and the shear modulus between 15.4 and 22.5 GPa.", "With 495 k-points on the coarse mesh in place of 360, the bulk and shear moduli are 28.9 and 17.8 GPa, and single strains' stiffnesses move by up to 23%.", "Held at HSEsol's lattice and not its own, and with its atoms relaxed, r²SCAN gives a bulk modulus of 36.8 GPa and a shear modulus of 19.3 GPa."], "on_the_method": {"caveats": ["With 495 k-points on the coarse mesh in place of 360, the bulk and shear moduli are 28.9 and 17.8 GPa, and single strains' stiffnesses move by up to 23%."]}}, "run_times": {"this_calculation": ["r²SCAN relaxation in a fixed cell for the elastic constants, 7 runs (4 atoms, 4,752 k-points): from 36 s (4 steps) to 3.4 min (5 steps) on 16 vCPUs, summing to 11 min.", "HSEsol relaxation in a fixed cell for the elastic constants, 6 runs (4 atoms, 360 k-points): from 2.2 min (2 steps) to 8.9 min (5 steps) on 16 vCPUs, summing to 37 min.", "r²SCAN single point for the elastic constants, 12 runs (4 atoms): from 6 s (360 k-points) to 7 s (495 k-points) on 4 vCPUs (AMD EPYC), summing to 79 s.", "r²SCAN single point for the elastic constants, 6 runs (4 atoms, 4,752 k-points): 14 to 48 s each on 16 vCPUs, summing to 2.4 min.", "HSEsol single point for the elastic constants, 6 runs (4 atoms, 495 k-points): 99 s to 3.9 min each on 16 vCPUs, summing to 17 min.", "Together these used 18 vCPU-hours."]}}